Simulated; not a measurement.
{"formula": "ScFe2Ga", "space_group": "Pmma", "property": "electric field gradients and quadrupole couplings", "method": {"name": "r²SCAN", "program": "dft", "known_error": "In our tests on 74 crystals, none a known magnet or with a U, 83 quadrupole couplings lay typically 10% from the measured ones, but small ones can be far off, and in four salts with nearly degenerate d orbitals Fe's Mössbauer splittings were mostly 1.6 to 3 times too large."}, "notes": ["The gradients are for atoms at rest. Vzz is the tensor's principal value of largest size. A coupling is the size of eQVzz/h, for the isotope's tabulated quadrupole moment Q (Stone, IAEA, INDC(NDS)-0833, 2021). A site's number counts its element's sites in the structure's order.", "The gradients are those of the magnetic state, whose order, uneven filling of the orbitals or slight distortion can give a site a gradient or an asymmetry that the structure's symmetry forbids. Where it makes a site's atoms differ, the largest is given. An NQR line leaves out the hyperfine field of that order, which would split it.", "The remaining notes are on the crystal's structure and ground state.", "r²SCAN puts the magnetic metals Cr, Fe and Co too low in energy beside many of their compounds, so one that has been made can seem unstable, most of all where that element is among its competing phases.", "r²SCAN can give a metal moments that are too large, or that the real one lacks, and can choose the wrong order."], "caution": "Some of these results are doubtful; see the notes after them.", "structure": {"cell": {"a": 4.832, "b": 3.948, "c": 6.479}, "sites": [["Sc", "2e", 0.25, 0, 0.3127], ["Fe", "2b", 0, 0.5, 0], ["Fe", "2e", 0.25, 0, 0.8921], ["Ga", "2f", 0.25, 0.5, 0.6495]], "relaxed_in": "r²SCAN", "starting_structure": "a calculated one from the Alexandria database"}, "values": {"sites": {"Sc": {"Vzz_1e21_V_per_m2": -2.36, "asymmetry": 0.8, "isotope": "45Sc", "quadrupole_coupling_size_MHz": 12.6, "highest_NQR_line_MHz": 2.51}, "Fe1": {"Vzz_1e21_V_per_m2": 7.82, "asymmetry": 0.35}, "Fe2": {"Vzz_1e21_V_per_m2": -5.87, "asymmetry": 0.93}, "Ga": {"Vzz_1e21_V_per_m2": 6.06, "asymmetry": 0.17, "Vzz_axis": "along a", "isotope": "69Ga", "quadrupole_coupling_size_MHz": 25.1, "highest_NQR_line_MHz": 12.6}}}, "ground_state": {"method": "r²SCAN", "program": "dft", "energy_above_hull_meV_per_atom": 70, "magnetic_order": "ferromagnetic", "kind_of_order_is_decided_in_this_method": false}, "notes_on_the_results": {"notes": ["By Löwdin's projections, Ga's p orbital along the axis of Vzz holds 0.84 electrons, and the two across it 0.95 each on average. These counts move charge from anions to cations, so they compare only between sites with like neighbours, and to about 0.03 electron. In our tests an imbalance of under 0.2 electron followed the gradient poorly.", "At Sc, Fe1 and Fe2, a coarser mesh of k-points may change the gradient by up to a quarter, or by 0.04 × 10²¹ V/m² where it is small.", "Where the asymmetry is near 1, Vzz's sign and axis say little.", "The remaining notes are on the crystal's structure and ground state.", "The magnetic order is undecided, since the lowest states are too close to rank with confidence."]}, "run_times": {"this_property": ["r²SCAN single point with electric field gradients, 2 runs (8 atoms, spin-polarised): 48 s (1,512 k-points) and 92 s (3,024 k-points) on 16 vCPUs (AMD EPYC).", "r²SCAN single point (8 atoms, 756 k-points, spin-polarised): 39 s on 16 vCPUs (AMD EPYC).", "Together these used 48 vCPU-minutes."]}}